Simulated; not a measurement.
{"formula": "Er3CuSnS7", "space_group": "P6_3", "property": "point defect", "of": {"defect": "Mg on Er's site"}, "method": {"name": "r²SCAN supercell at one k-point, searched from several starting structures in PBEsol, corrected for its size, and set against HSE06's band edges", "program": "VASP 6.6.1, with our DFT code for the band edges and the permittivity, and pydefect 0.10.1 for the correction", "known_error": "Twenty-four acceptors' levels were 0.26 eV from measured ones on average, and mostly too deep, and localised holes were up to 0.8 eV too deep; formation energies were 0.5 eV off for Schottky and Frenkel pairs, nearly all in halides, and a like calculation of neutral oxygen vacancies was 0.8 eV off."}, "notes": ["Charges from +1 to −1 were calculated, in a supercell of 48 atoms whose images lie 9.6 Å apart. There, at one mean-value k-point, away from Γ, VASP relaxed ten defect structures with PBEsol, and then, with r²SCAN, the best at each charge that the defect held. A relaxation stops, often at its first step in the second functional, once it is predicted to gain under 4 meV more in the first or 8 meV in the second, and that gain is counted. One that runs out of steps may have up to 50 meV left. The size correction (after Kumagai and Oba) uses a static permittivity of 14.8 to 16.1 by axis.", "The remaining notes are on the crystal's structure and ground state.", "Er is calculated as trivalent, with its 4f electrons held in the core, so their moment and levels are left out. Its PAW file is pslibrary's, regenerated with an added f projector that was set by agreement with VASP.", "r²SCAN puts Cu's and Ag's filled d levels too high, so such a compound's gap is typically 0.6 to 1.1 eV too narrow, and can close.", "The ground state's values with spin–orbit coupling are our DFT code's without it, plus the changes that VASP finds in r²SCAN, since our DFT code can't add it with our PAW files that hold 4f electrons in the core."], "caution": "Some of these results are doubtful; see the notes after them.", "structure": {"cell": {"a": 9.634, "c": 6.234}, "sites": [["Er", "6c", 0.1553, 0.3604, 0], ["Cu", "2a", 0, 0, 0.1217], ["Sn", "2b", "1/3", "2/3", 0.4358], ["S", "2b", "1/3", "2/3", 0.8182], ["S", "6c", 0.0817, 0.5592, 0.2521], ["S", "6c", 0.1191, 0.2628, 0.5859]], "relaxed_in": "r²SCAN", "starting_structure": "a calculated one from the Materials Project"}, "values": {"host_band_gap_eV": 2.48, "stable_charges": [0, -1], "further_charges_may_be_stable": true, "transition_levels": [{"charges": "0/-1", "above_valence_band_eV": 0.65, "below_conduction_band_eV": 1.83, "kind": "hole localised at the defect"}], "formation_energy_with_fermi_level_at_valence_band_top_eV": {"+1": 1.6, "0": 1.51, "-1": 2.16}, "formation_energy_with_fermi_level_in_mid_gap_eV": 0.92, "growth_for_these_energies": {"favours_the_defect": "most", "chemical_potentials_from_elements_at_0_K_eV": {"Mg": -3.08, "Er": -5.28}, "in_equilibrium_with": ["the phases into which the crystal would decompose, in its place", "solid Er₂S₃ (structure by analogy)", "solid SnS₂ from the Materials Project", "solid Sn₂S₃ from the Materials Project", "solid Cu₃SnS₄ from Alexandria", "solid Cu₂MgSn₃S₈ (structure by analogy)"]}, "unpaired_electrons_outside_4f_shells": {"0": 1, "-1": 0}, "capture_of_a_carrier": {"charge_before": 0, "captures": "electron", "zero_phonon_line_eV": 1.83, "relaxation_energy_eV": 0.38, "mean_phonon_energy_meV": 25, "huang_rhys_factor": 15.0, "classical_barrier_to_nonradiative_capture_eV": 1.41, "emission_peak_if_radiative_eV": 1.45, "emission_width_at_300_K_eV": 0.34}}, "ground_state": {"method": "r²SCAN", "program": "our DFT code", "energy_above_hull_meV_per_atom": 31, "magnetic_order_without_4f_moments": "none"}, "notes_on_the_results": {"notes": ["Aligned by the mean electrostatic potential, HSE06's valence-band top lies 0.52 eV below r²SCAN's, and its conduction-band bottom 0.17 eV above r²SCAN's, whose gap is 1.80 eV with the supercell's settings. These values leave out spin–orbit coupling, which narrows the ground state's gap by 0.02 eV. The 4f electrons of Er are held in the core, so any band edge, level or trapping that they would bring is left out. Unless it is said below, a deep level stays put while those edges move, so its depth changes by that edge's shift.", "At the level (0/−1) the hole is localised on a single Cu (one with 3 S neighbours). Its energy is taken from the orbital that it empties, in the distorted cell with that orbital filled, since r²SCAN would spread it out, and moves with the valence-band top from r²SCAN to HSE06. It isn't known whether the defect can turn positive, since no starting structure put a second hole into the first one's distortion.", "At a charge of −1, it has 5 S at 2.53 to 2.61 Å and 1 Cu at 3.30 Å, where Er had 7 S at 2.70 to 3.16 Å and 1 Cu at 3.11 Å (of which 3 S are now 3.60 to 4.10 Å away), and lies 1.1 Å off the site. At a charge of 0 the defect has the localised hole. 55% of its orbital is on one Cu, with 28% in all on three S nearby. The Cu's 3 bonds to S, of 2.20 to 2.25 Å, shorten by between 0.00 and 0.06 Å.", "At a charge of +1 it or the atoms near it can rearrange, but the best such structure that was found misses being stable by 0.10 eV where it comes nearest: it has 5 S at 2.52 to 2.59 Å and 1 Cu at 3.20 Å, where Er had 7 S at 2.70 to 3.16 Å and 1 Cu at 3.11 Å (of which 3 S are now 3.57 to 4.04 Å away), and lies 1.3 Å off the site, and one S atom has moved 1.3 Å off its site, and two S have formed a bond of 2.12 Å.", "These energies put the crystal 31 meV per atom above its competing phases of other formulas, so it is taken as level with them, which narrows the chemical potentials' range or fixes them.", "At a charge of 0 the defect can capture an electron from the conduction-band bottom, which frees 1.83 eV. The atoms then move, by 3.2 amu^½ Å in mass-weighted distance, and give 0.38 eV to phonons, so the emission peaks at 1.45 eV. Of that relaxation, 0.14 eV is the correction for the cell's size, mostly for the ions' polarisation beyond it. The motion and its forces are only those within the cell. By the forces that set off that motion, the phonons' mean energy is 25 meV, and so the Huang–Rhys factor is 15. That makes the band 0.23 eV wide at half its height in the cold, and 0.34 eV at 300 K. The two states' parabolas cross 1.4 eV up, which is the classical barrier to capture without light. Any error in HSE06's gap passes into these energies. Stiff modes rule the phonons' mean energy, so the Huang–Rhys factor is a lower bound. The electron is taken from its band's edge, though by this method it first traps itself in this crystal, by perhaps 0.24 eV, which would lower the zero-phonon line by as much. In our tests in GaN, this method's emission peaks were 0.15 to 0.9 eV too low.", "By this method a hole also traps itself in the perfect crystal, by perhaps 0.17 eV, so no more than the rest of its depth binds it to the defect.", "With the Fermi level less than 0.32 eV below the conduction-band bottom its energy is below zero, so it would form until it had pushed the Fermi level back.", "Only the nearest neighbours are listed, so longer bonds may be left out. HSE06 often makes so wide a gap too narrow, by a few tenths of an eV or, in the widest, by over 2 eV, so levels may lie further from one edge or both than is given, and one just inside the true gap may be missed. The edges' error also passes into the formation energies of charged states, and of those with a shallow or localised carrier."]}, "run_times": {"this_property": ["Our DFT code, r²SCAN single point (24 atoms, 36 k-points): 29 s on 4 vCPUs (Intel Xeon).", "Our DFT code, HSE06 single point with band energies (24 atoms, 36 k-points, bands at 2 k-points): 4.6 min on 16 vCPUs (AMD EPYC).", "Our DFT code, r²SCAN single point with band energies (24 atoms, 45 k-points, bands at 4 k-points): 57 s on 4 vCPUs (Intel Xeon).", "Our DFT code, r²SCAN DFPT Γ-point phonons, permittivity and Born charges with their ground state (24 atoms, 45 k-points, 288-point k-mesh for the field's response in a reduced basis): 19 min on 16 vCPUs (AMD EPYC).", "pydefect, finite-size charge corrections, 19 runs: 2 to 4 s each on 4 vCPUs (AMD EPYC), summing to 49 s.", "Its runs, timed or not, include those on the perfect crystal, and any on an element, but not those behind its hull of competing phases."]}}